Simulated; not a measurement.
{"formula": "AgCd2GaS4", "space_group": "Pmn2_1", "property": "a calculation that gave no result", "of": "the paramagnet's gap, local moments and mass enhancement, from its d electrons' repulsion", "method": {"name": "DFT+DMFT, starting from the crystal as relaxed in r²SCAN", "program": "Quantum ESPRESSO 7.5", "settings": {"double_counting": "fixed", "kelvin": 600, "anion_u": true}, "in_general": "Dynamical mean-field theory solves open d shells' density–density repulsion by quantum Monte Carlo, without magnetic order, spin–orbit coupling or correlations between atoms. It starts from DFT, with a fixed U lowering anions' p levels. U is from linear response (±0.5 eV), and J 70% of the atom's. Gaps are mostly within 1 eV of measurement (Fe₂O₃'s is nearly doubled), γ within about threefold. Some Mott insulators stay metallic. Its bands are r²SCAN's, or PBEsol's if that loop fails, lets a d count run away or loses a high spin. In our tests its gaps on r²SCAN's and PBEsol's bands differed by up to about 0.8 eV, either way. On r²SCAN's its γ was lower in 9 of 10 metals, typically by 15%, and so further below measurement in 8. On r²SCAN's bands over a third of the high-spin oxides of Mn, Fe and Co didn't settle, and so got no values. On PBEsol's, the fluoride MnF₂'s gap is 2 to 4 eV too narrow. Quantum ESPRESSO gives the bands and U. TRIQS gives the orbitals and lattice sums, and w2dynamics the Monte Carlo, which TRIQS repeats. Our own scripts run the loop, fit the self-energy, and derive gaps, masses and γ."}, "notes": ["Its times may leave out other runs that it had begun."], "structure": {"cell": {"a": 8.178, "b": 6.926, "c": 6.631}, "sites": [["Ag", "2a", 0, 0.1596, 0], ["Cd", "4b", 0.2472, 0.3239, 0.496], ["Ga", "2a", 0, 0.8228, 0.4998], ["S", "2a", 0, 0.1338, 0.6146], ["S", "2a", 0, 0.8201, 0.1557], ["S", "4b", 0.2324, 0.6749, 0.6125]], "relaxed_in": "r²SCAN", "starting_structure": "a measured one from the Crystallography Open Database"}, "notes_on_the_results": {"notes": ["In PBEsol without spin, the d shell of Ag has under 0.25 states in the nearest 1.5 eV of the filled bands or of the empty ones. That is this method's cut-off, so it finds no open shell to correlate."]}, "run_times": {"this_calculation": ["Quantum ESPRESSO, PBEsol ground state with its orbital projections (16 atoms): 62 s on 16 vCPUs (AMD EPYC)."]}}